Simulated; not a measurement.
{"material": "amorphous Ga₀.₉Si₀.₁O₁.₅₅ on SiGe", "family": "amorphous insulators on silicon, germanium and other cubic channels", "design": {"channel": "SiGe", "host": "Ga", "guest": "Si", "share": 0.1, "nitrogen": 0}, "what": "one periodic stack of amorphous Ga₀.₉Si₀.₁O₁.₅₅ and SiGe(001), with two interfaces", "formula": "Ga50Ge44O103Si50", "method": "A stack is periodic, with two abrupt interfaces on SiGe(001), and has no native oxide, interlayer, hydrogen or fixed charge. The insulator has just enough extra anions to take the electrons of the faces' cut bonds. The channel is an unstrained, ordered cell of eight atoms, and not a random alloy. The insulator was melted and quenched between the faces by the learned potential PET-MAD, with every mass set to 25 u, under restraints that keep the channel whole, its back bonds free of anions, the anions apart and the film unpolarised. Then r²SCAN relaxed it for up to about eight steps at one k-point, with the channel's inner planes held, and lined up the two sides by the potentials at their atoms. The insulator's edges are medians over 6 cells of the glass alone, which PET-MAD quenched and r²SCAN relaxed. They are from PBE0 with 1/ε∞ of exact exchange, in one snapshot of PET-MAD's zero-point and 300 K vibrations. The channel's edges are HSE06's at r²SCAN's lattice, with the valence edge raised as spin–orbit coupling raises r²SCAN's. The code is our DFT code, but for the channel's lattice and spin–orbit shift and the glass's ε∞, which are VASP's.", "check_against_measurements": {"summary": "This method failed its check, against internal photoemission from one group on 12 channels and photoemission from seven groups on silicon. Between channels, a change in the insulator's conduction edge over the channel's valence edge was 0.68 eV off (root mean square), where 0.5 was allowed and predicting no change gives 0.70. A change of insulator was 0.69 eV off for electrons, against 0.64, and 0.87 for holes, against 0.92. Without silica, both were about twice as far off as predicting no change. Against internal photoemission, the conduction edges of insulators other than silica lay 0.5 eV too low on silicon, on average, and 0.5 eV too high on germanium. Barriers for holes were 0.7 eV too high on average, and Al₂O₃'s and HfO₂'s on silicon 0.9 to 2.3 eV too high. Nine of the alloy channels weren't compared, SiGe among them. The channel's gap, which the barrier for electrons subtracts, is unchecked, as are the density, the permittivity and the bonds.", "properties": {}}, "caveats": ["The potential feels no long-range field, and it sets where the ions near the interface end up, and so the interface's dipole. Melting eight pairs again in r²SCAN moved their mean barriers by up to 0.7 eV, and the standard errors leave that out.", "A stack has a gap if r²SCAN gives it over 0.3 eV at its one k-point. The others are averaged in, and the mean is unsound if they are the majority.", "By our own rule, a cell is partly crystallised if its cations' strongest Bragg peak is over half a perfect crystal's. Glassy ones have 0.15 to 0.4 of it, and some lie between.", "The hybrid's gaps of these glasses can miss those of real films by about 2 eV either way. Silica's is 9.9 eV against a measured 8.9 (Afanas'ev and Stesmans, 2000)."], "this_stack": {"electron_barrier_ev": null, "hole_barrier_ev": null, "r2scan_gap_at_one_k_point_ev": 0.102}, "mean_of_all_stacks": {"electron_barrier_ev": null, "hole_barrier_ev": null, "percent_with_a_gap": 30.0}, "partly_crystallised": false, "strongest_bragg_peak_of_the_cations": 0.184, "mean_atom_of_the_channel_faces": {"bonds_to_insulator_anions": 2.125, "bonds_to_insulator_cations": 0.0, "bonds_along_the_face": 0.0, "share_with_under_four_bonds": 0.0}, "largest_force_left_ev_angstrom": 0.153, "quench_ps": 15.0, "structure_from_learned_potential": {"lattice_angstrom": [[11.106, 0.0, 0.0], [0.0, 11.106, 0.0], [0.0, 0.0, 32.38]], "sites_fractional": [["Si", 0.0268, 0.0047, 0.4452], ["Ge", 0.2931, 0.2933, 0.4284], ["Si", 0.0222, 0.5212, 0.4256], ["Ge", 0.2261, 0.7298, 0.4274], ["Si", 0.5261, 0.0225, 0.4266], ["Ge", 0.7446, 0.2239, 0.4299], ["Si", 0.5242, 0.4573, 0.4349], ["Ge", 0.6893, 0.7066, 0.4243], ["Si", 0.1232, 0.3744, 0.387], ["Ge", 0.3853, 0.1325, 0.3864], ["Si", 0.1136, 0.878, 0.3904], ["Ge", 0.3678, 0.6245, 0.3828], ["Si", 0.6338, 0.36, 0.3844], ["Ge", 0.8959, 0.1098, 0.3934], ["Si", 0.6147, 0.8742, 0.3846], ["Ge", 0.8713, 0.6247, 0.3872], ["Si", 0.0024, 0.2444, 0.3459], ["Ge", 0.2456, 0.0015, 0.3464], ["Si", 0.9978, 0.7532, 0.3447], ["Ge", 0.2421, 0.4951, 0.3413], ["Si", 0.5056, 0.2492, 0.3414], ["Ge", 0.7537, 0.9993, 0.3457], ["Si", 0.4997, 0.7495, 0.3418], ["Ge", 0.7492, 0.4976, 0.3431], ["Si", 0.1223, 0.125, 0.3001], ["Ge", 0.3778, 0.375, 0.3001], ["Si", 0.1223, 0.625, 0.3001], ["Ge", 0.3778, 0.875, 0.3001], ["Si", 0.6223, 0.125, 0.3001], ["Ge", 0.8778, 0.375, 0.3001], ["Si", 0.6223, 0.625, 0.3001], ["Ge", 0.8778, 0.875, 0.3001], ["Si", 0.0027, 0.0, 0.2572], ["Ge", 0.2472, 0.25, 0.2572], ["Si", 0.0027, 0.5, 0.2572], ["Ge", 0.2472, 0.75, 0.2572], ["Si", 0.5027, 0.0, 0.2572], ["Ge", 0.7472, 0.25, 0.2572], ["Si", 0.5027, 0.5, 0.2572], ["Ge", 0.7472, 0.75, 0.2572], ["Si", 0.1223, 0.375, 0.2144], ["Ge", 0.3778, 0.125, 0.2144], ["Si", 0.1223, 0.875, 0.2144], ["Ge", 0.3778, 0.625, 0.2144], ["Si", 0.6223, 0.375, 0.2144], ["Ge", 0.8778, 0.125, 0.2144], ["Si", 0.6223, 0.875, 0.2144], ["Ge", 0.8778, 0.625, 0.2144], ["Si", 0.0027, 0.25, 0.1715], ["Ge", 0.2472, 0.0, 0.1715], ["Si", 0.0027, 0.75, 0.1715], ["Ge", 0.2472, 0.5, 0.1715], ["Si", 0.5027, 0.25, 0.1715], ["Ge", 0.7472, 0.0, 0.1715], ["Si", 0.5027, 0.75, 0.1715], ["Ge", 0.7472, 0.5, 0.1715], ["Si", 0.1223, 0.125, 0.1286], ["Ge", 0.3778, 0.375, 0.1286], ["Si", 0.1223, 0.625, 0.1286], ["Ge", 0.3778, 0.875, 0.1286], ["Si", 0.6223, 0.125, 0.1286], ["Ge", 0.8778, 0.375, 0.1286], ["Si", 0.6223, 0.625, 0.1286], ["Ge", 0.8778, 0.875, 0.1286], ["Si", 0.0018, 0.0029, 0.0832], ["Ge", 0.2555, 0.2458, 0.0815], ["Si", 0.006, 0.4982, 0.087], ["Ge", 0.2549, 0.7438, 0.0859], ["Si", 0.5013, 0.9979, 0.0877], ["Ge", 0.7462, 0.2518, 0.0847], ["Si", 0.5074, 0.499, 0.0832], ["Ge", 0.7527, 0.7444, 0.0842], ["Si", 0.121, 0.3764, 0.0428], ["Ge", 0.3925, 0.1078, 0.0353], ["Si", 0.1356, 0.8743, 0.0445], ["Ge", 0.3854, 0.6244, 0.0395], ["Si", 0.6304, 0.3785, 0.0382], ["Ge", 0.8733, 0.1323, 0.0393], ["Si", 0.6156, 0.8715, 0.0467], ["Ge", 0.8957, 0.6237, 0.0415], ["Si", 0.0016, 0.2606, 0.9978], ["Ge", 0.277, 0.9558, 0.9925], ["Si", 0.0309, 0.7438, 0.0022], ["Ge", 0.2261, 0.5211, 0.9981], ["Si", 0.538, 0.2771, 0.9817], ["Ge", 0.6948, 0.0323, 0.0061], ["Si", 0.4972, 0.7659, 0.9989], ["Ge", 0.7978, 0.4714, 0.9978], ["Ga", 0.5909, 0.029, 0.5103], ["O", 0.7595, 0.213, 0.7642], ["Ga", 0.2915, 0.3757, 0.7672], ["O", 0.1081, 0.2192, 0.6796], ["O", 0.1043, 0.769, 0.891], ["Ga", 0.2548, 0.8492, 0.8954], ["O", 0.5192, 0.8965, 0.5401], ["O", 0.9875, 0.0862, 0.7395], ["O", 0.7448, 0.9791, 0.5228], ["Ga", 0.4324, 0.6289, 0.6473], ["Ga", 0.2279, 0.8666, 0.6708], ["Ga", 0.1556, 0.0292, 0.7381], ["Ga", 0.1599, 0.6148, 0.9129], ["O", 0.4071, 0.4061, 0.8832], ["Ga", 0.7746, 0.2754, 0.8289], ["O", 0.296, 0.1272, 0.7142], ["O", 0.665, 0.8863, 0.6191], ["O", 0.6208, 0.3024, 0.8505], ["O", 0.8643, 0.7458, 0.6309], ["O", 0.961, 0.3522, 0.5348], ["Ga", 0.2259, 0.3126, 0.5933], ["O", 0.3549, 0.9148, 0.855], ["O", 0.0963, 0.7871, 0.6277], ["O", 0.2479, 0.2005, 0.9006], ["O", 0.8797, 0.9874, 0.6588], ["O", 0.9538, 0.4487, 0.4614], ["Ga", 0.9665, 0.4482, 0.5799], ["O", 0.7061, 0.7511, 0.4761], ["O", 0.5323, 0.9797, 0.6915], ["Ga", 0.8067, 0.7737, 0.74], ["Ga", 0.4507, 0.3279, 0.5189], ["Ga", 0.584, 0.1891, 0.5892], ["O", 0.5433, 0.3937, 0.4784], ["Si", 0.5278, 0.6832, 0.7955], ["Si", 0.2692, 0.6232, 0.8146], ["O", 0.5163, 0.4565, 0.5578], ["Ga", 0.7667, 0.2969, 0.6339], ["O", 0.785, 0.4966, 0.5161], ["O", 0.1146, 0.0535, 0.8652], ["Ga", 0.9378, 0.722, 0.878], ["Ga", 0.8004, 0.3586, 0.7407], ["O", 0.2598, 0.3639, 0.7124], ["Ga", 0.6483, 0.4895, 0.5918], ["O", 0.2763, 0.7954, 0.4724], ["O", 0.8435, 0.6301, 0.8421], ["O", 0.2215, 0.9644, 0.9391], ["O", 0.4453, 0.9797, 0.7826], ["O", 0.0929, 0.1835, 0.9703], ["Ga", 0.937, 0.4196, 0.9127], ["O", 0.86, 0.6214, 0.7613], ["Ga", 0.1058, 0.4107, 0.8398], ["Ga", 0.9708, 0.5829, 0.7178], ["Ga", 0.0254, 0.3684, 0.6715], ["O", 0.3212, 0.6867, 0.9077], ["Ga", 0.303, 0.8931, 0.7976], ["O", 0.3152, 0.9509, 0.6336], ["O", 0.1291, 0.6513, 0.9783], ["O", 0.4722, 0.7751, 0.6229], ["O", 0.2682, 0.7025, 0.679], ["Si", 0.8716, 0.3916, 0.4979], ["O", 0.3243, 0.2442, 0.4835], ["O", 0.8747, 0.1322, 0.8263], ["O", 0.4552, 0.5696, 0.6997], ["O", 0.9538, 0.9428, 0.4841], ["O", 0.605, 0.5855, 0.7712], ["O", 0.7853, 0.9142, 0.77], ["Ga", 0.3108, 0.3322, 0.9247], ["Ga", 0.4302, 0.5748, 0.8859], ["Ga", 0.3714, 0.5421, 0.5605], ["O", 0.8902, 0.2526, 0.6668], ["Ga", 0.7007, 0.732, 0.6429], ["Ga", 0.6188, 0.559, 0.7155], ["O", 0.9462, 0.0324, 0.9177], ["O", 0.9968, 0.5751, 0.9067], ["O", 0.442, 0.3696, 0.7848], ["O", 0.8875, 0.7593, 0.5312], ["O", 0.3789, 0.4402, 0.4243], ["Ga", 0.6595, 0.3956, 0.899], ["O", 0.6335, 0.1088, 0.4488], ["O", 0.4005, 0.1597, 0.8397], ["O", 0.6052, 0.5884, 0.6375], ["O", 0.7118, 0.9789, 0.9559], ["Ga", 0.4171, 0.0042, 0.7279], ["O", 0.2772, 0.9007, 0.7276], ["O", 0.7423, 0.1449, 0.603], ["Ga", 0.9749, 0.1088, 0.682], ["O", 0.7687, 0.5155, 0.9453], ["O", 0.262, 0.5533, 0.7689], ["O", 0.0944, 0.965, 0.6843], ["O", 0.3095, 0.2574, 0.6393], ["O", 0.5475, 0.1338, 0.9995], ["Si", 0.8798, 0.5437, 0.8053], ["Ga", 0.4999, 0.9395, 0.6392], ["Ga", 0.7947, 0.9894, 0.609], ["O", 0.6716, 0.6596, 0.5662], ["O", 0.2016, 0.0312, 0.7924], ["O", 0.2314, 0.4748, 0.9432], ["O", 0.3072, 0.5657, 0.6142], ["O", 0.5426, 0.1845, 0.5334], ["O", 0.4726, 0.9731, 0.4708], ["Ga", 0.9633, 0.7492, 0.5845], ["Ga", 0.852, 0.9116, 0.9403], ["O", 0.6214, 0.2992, 0.9424], ["Ga", 0.9516, 0.0242, 0.8611], ["Ga", 0.9728, 0.8457, 0.6648], ["O", 0.4308, 0.7481, 0.7641], ["Si", 0.871, 0.9104, 0.5241], ["O", 0.801, 0.4198, 0.7965], ["Ga", 0.7287, 0.8827, 0.8275], ["O", 0.064, 0.5407, 0.6721], ["Ga", 0.3174, 0.0442, 0.5869], ["O", 0.4192, 0.6227, 0.8282], ["O", 0.2168, 0.755, 0.8077], ["O", 0.7072, 0.4279, 0.7017], ["Ga", 0.2302, 0.1501, 0.839], ["Ga", 0.7564, 0.655, 0.5169], ["O", 0.0432, 0.6, 0.5827], ["Ga", 0.1518, 0.6219, 0.6318], ["O", 0.6091, 0.7711, 0.8223], ["O", 0.1963, 0.2997, 0.8091], ["O", 0.2177, 0.1658, 0.5655], ["O", 0.9209, 0.9361, 0.5724], ["O", 0.6461, 0.0121, 0.8467], ["O", 0.3963, 0.8541, 0.9782], ["O", 0.6103, 0.3298, 0.6182], ["O", 0.0803, 0.3722, 0.6139], ["O", 0.1193, 0.6165, 0.4443], ["O", 0.5952, 0.5578, 0.8934], ["Ga", 0.1214, 0.1014, 0.922], ["O", 0.9558, 0.833, 0.974], ["O", 0.8138, 0.3626, 0.8802], ["Ga", 0.4882, 0.0184, 0.8375], ["O", 0.5815, 0.7016, 0.9656], ["O", 0.3973, 0.3035, 0.9728], ["O", 0.9545, 0.4157, 0.723], ["O", 0.2121, 0.5428, 0.8516], ["O", 0.6974, 0.7145, 0.7012], ["O", 0.9575, 0.7551, 0.7122], ["O", 0.4782, 0.0713, 0.6032], ["O", 0.2912, 0.9796, 0.5336], ["O", 0.2993, 0.3949, 0.5486], ["O", 0.9184, 0.3629, 0.9712], ["Ga", 0.8498, 0.0761, 0.7717], ["Ga", 0.3398, 0.6548, 0.7291], ["Ga", 0.2308, 0.1206, 0.5082], ["O", 0.0568, 0.338, 0.8858], ["Si", 0.2553, 0.2421, 0.6853], ["Ga", 0.6917, 0.6561, 0.9279], ["O", 0.8144, 0.4401, 0.6056], ["O", 0.4043, 0.6938, 0.5409], ["O", 0.8898, 0.8747, 0.8464], ["O", 0.019, 0.5038, 0.8042], ["Ga", 0.5386, 0.759, 0.5695], ["O", 0.1278, 0.0927, 0.4652], ["Ga", 0.4635, 0.3135, 0.8358], ["O", 0.56, 0.6006, 0.4314], ["O", 0.8023, 0.7693, 0.9117], ["O", 0.7957, 0.2798, 0.4786], ["Ga", 0.3805, 0.8533, 0.5088]]}, "structure_after_r2scan": {"lattice_angstrom": [[11.106, 0.0, 0.0], [0.0, 11.106, 0.0], [0.0, 0.0, 32.38]], "sites_fractional": [["Si", 0.022, 0.0066, 0.444], ["Ge", 0.2901, 0.2936, 0.4283], ["Si", 0.0234, 0.5176, 0.4251], ["Ge", 0.2234, 0.7292, 0.4278], ["Si", 0.524, 0.0225, 0.4263], ["Ge", 0.7395, 0.2266, 0.4299], ["Si", 0.5208, 0.4568, 0.4361], ["Ge", 0.6866, 0.7084, 0.425], ["Si", 0.125, 0.3766, 0.3852], ["Ge", 0.3818, 0.1321, 0.3868], ["Si", 0.1108, 0.8769, 0.3907], ["Ge", 0.3664, 0.6343, 0.3821], ["Si", 0.6287, 0.361, 0.3846], ["Ge", 0.8933, 0.1151, 0.3933], ["Si", 0.6151, 0.8744, 0.3844], ["Ge", 0.8685, 0.6232, 0.3887], ["Si", 0.0029, 0.2462, 0.345], ["Ge", 0.2441, 0.9996, 0.3462], ["Si", 0.995, 0.7512, 0.345], ["Ge", 0.2467, 0.4984, 0.3413], ["Si", 0.503, 0.2479, 0.3414], ["Ge", 0.7539, 0.9998, 0.3454], ["Si", 0.4997, 0.7517, 0.3413], ["Ge", 0.7478, 0.4967, 0.3433], ["Si", 0.1223, 0.125, 0.3001], ["Ge", 0.3778, 0.375, 0.3001], ["Si", 0.1223, 0.625, 0.3001], ["Ge", 0.3778, 0.875, 0.3001], ["Si", 0.6223, 0.125, 0.3001], ["Ge", 0.8778, 0.375, 0.3001], ["Si", 0.6223, 0.625, 0.3001], ["Ge", 0.8778, 0.875, 0.3001], ["Si", 0.0027, 0.0, 0.2572], ["Ge", 0.2472, 0.25, 0.2572], ["Si", 0.0027, 0.5, 0.2572], ["Ge", 0.2472, 0.75, 0.2572], ["Si", 0.5027, 0.0, 0.2572], ["Ge", 0.7472, 0.25, 0.2572], ["Si", 0.5027, 0.5, 0.2572], ["Ge", 0.7472, 0.75, 0.2572], ["Si", 0.1223, 0.375, 0.2144], ["Ge", 0.3778, 0.125, 0.2144], ["Si", 0.1223, 0.875, 0.2144], ["Ge", 0.3778, 0.625, 0.2144], ["Si", 0.6223, 0.375, 0.2144], ["Ge", 0.8778, 0.125, 0.2144], ["Si", 0.6223, 0.875, 0.2144], ["Ge", 0.8778, 0.625, 0.2144], ["Si", 0.0027, 0.25, 0.1715], ["Ge", 0.2472, 0.0, 0.1715], ["Si", 0.0027, 0.75, 0.1715], ["Ge", 0.2472, 0.5, 0.1715], ["Si", 0.5027, 0.25, 0.1715], ["Ge", 0.7472, 0.0, 0.1715], ["Si", 0.5027, 0.75, 0.1715], ["Ge", 0.7472, 0.5, 0.1715], ["Si", 0.1223, 0.125, 0.1286], ["Ge", 0.3778, 0.375, 0.1286], ["Si", 0.1223, 0.625, 0.1286], ["Ge", 0.3778, 0.875, 0.1286], ["Si", 0.6223, 0.125, 0.1286], ["Ge", 0.8778, 0.375, 0.1286], ["Si", 0.6223, 0.625, 0.1286], ["Ge", 0.8778, 0.875, 0.1286], ["Si", 0.0028, 0.0029, 0.0838], ["Ge", 0.2465, 0.2466, 0.0847], ["Si", 0.0002, 0.5042, 0.0868], ["Ge", 0.2549, 0.7449, 0.0866], ["Si", 0.4908, 0.0081, 0.0868], ["Ge", 0.748, 0.2494, 0.0847], ["Si", 0.5066, 0.4983, 0.0836], ["Ge", 0.7489, 0.7488, 0.0845], ["Si", 0.1192, 0.3797, 0.045], ["Ge", 0.3913, 0.1467, 0.0385], ["Si", 0.14, 0.8795, 0.0457], ["Ge", 0.388, 0.6281, 0.0399], ["Si", 0.6239, 0.3705, 0.0395], ["Ge", 0.8771, 0.1302, 0.0383], ["Si", 0.6149, 0.8822, 0.0481], ["Ge", 0.8904, 0.6302, 0.0405], ["Si", 0.0024, 0.267, 0.9991], ["Ge", 0.2854, 0.9758, 0.9981], ["Si", 0.037, 0.7475, 0.0046], ["Ge", 0.2285, 0.5213, 0.0008], ["Si", 0.5481, 0.2707, 0.9803], ["Ge", 0.7026, 0.0301, 0.0037], ["Si", 0.4975, 0.776, 0.0008], ["Ge", 0.7924, 0.4715, 0.9987], ["Ga", 0.5838, 0.032, 0.5108], ["O", 0.7585, 0.2249, 0.7671], ["Ga", 0.2921, 0.3864, 0.7685], ["O", 0.1028, 0.232, 0.6819], ["O", 0.1087, 0.7771, 0.8939], ["Ga", 0.2582, 0.8584, 0.901], ["O", 0.5129, 0.9012, 0.5408], ["O", 0.9817, 0.0932, 0.7394], ["O", 0.7382, 0.9859, 0.524], ["Ga", 0.4249, 0.6383, 0.6482], ["Ga", 0.221, 0.8733, 0.6704], ["Ga", 0.1493, 0.0371, 0.7382], ["Ga", 0.164, 0.6229, 0.9166], ["O", 0.407, 0.4174, 0.8826], ["Ga", 0.7762, 0.2873, 0.83], ["O", 0.2895, 0.1324, 0.7144], ["O", 0.6611, 0.8936, 0.6203], ["O", 0.6228, 0.315, 0.8517], ["O", 0.8599, 0.7542, 0.6301], ["O", 0.9525, 0.3543, 0.5352], ["Ga", 0.2181, 0.3168, 0.5932], ["O", 0.3507, 0.9264, 0.8584], ["O", 0.0933, 0.7934, 0.6283], ["O", 0.2489, 0.2089, 0.9008], ["O", 0.8762, 0.9971, 0.6569], ["O", 0.9647, 0.4317, 0.4596], ["Ga", 0.9609, 0.4545, 0.5788], ["O", 0.6959, 0.7587, 0.4766], ["O", 0.5222, 0.9778, 0.6927], ["Ga", 0.8065, 0.784, 0.7409], ["Ga", 0.4432, 0.3304, 0.5187], ["Ga", 0.5768, 0.1958, 0.589], ["O", 0.5426, 0.394, 0.4799], ["Si", 0.5264, 0.6956, 0.7965], ["Si", 0.2685, 0.6344, 0.816], ["O", 0.5094, 0.4594, 0.559], ["Ga", 0.766, 0.2987, 0.6307], ["O", 0.7907, 0.507, 0.5089], ["O", 0.1153, 0.0627, 0.8665], ["Ga", 0.9431, 0.726, 0.8802], ["Ga", 0.7949, 0.3697, 0.7418], ["O", 0.263, 0.37, 0.7141], ["Ga", 0.6393, 0.4948, 0.5936], ["O", 0.2657, 0.798, 0.4735], ["O", 0.8493, 0.6392, 0.8435], ["O", 0.2245, 0.9751, 0.9432], ["O", 0.4328, 0.9858, 0.7843], ["O", 0.0958, 0.1975, 0.9701], ["Ga", 0.9396, 0.4261, 0.9146], ["O", 0.8638, 0.6339, 0.7627], ["Ga", 0.1065, 0.4229, 0.8415], ["Ga", 0.9743, 0.5938, 0.7188], ["Ga", 0.0177, 0.3774, 0.6714], ["O", 0.3247, 0.6951, 0.9106], ["Ga", 0.289, 0.9096, 0.8028], ["O", 0.3098, 0.9567, 0.6336], ["O", 0.1335, 0.6517, 0.9812], ["O", 0.4668, 0.7818, 0.6222], ["O", 0.2694, 0.7115, 0.6795], ["Si", 0.8717, 0.3926, 0.4959], ["O", 0.3178, 0.2453, 0.4837], ["O", 0.8755, 0.1427, 0.8281], ["O", 0.4525, 0.5798, 0.7007], ["O", 0.9438, 0.9475, 0.4823], ["O", 0.606, 0.5971, 0.7734], ["O", 0.7865, 0.9239, 0.7723], ["Ga", 0.3159, 0.3394, 0.9246], ["Ga", 0.4323, 0.5851, 0.8869], ["Ga", 0.3649, 0.546, 0.5604], ["O", 0.8847, 0.2595, 0.6663], ["Ga", 0.6978, 0.7395, 0.6441], ["Ga", 0.614, 0.5698, 0.7174], ["O", 0.9513, 0.0414, 0.9199], ["O", 0.003, 0.5802, 0.9083], ["O", 0.4427, 0.3808, 0.786], ["O", 0.8794, 0.7663, 0.5305], ["O", 0.3749, 0.436, 0.4276], ["Ga", 0.6637, 0.4103, 0.8997], ["O", 0.6303, 0.1097, 0.4485], ["O", 0.4002, 0.1698, 0.8397], ["O", 0.6008, 0.5978, 0.6381], ["O", 0.7218, 0.9584, 0.9564], ["Ga", 0.4074, 0.0037, 0.729], ["O", 0.2655, 0.9063, 0.7281], ["O", 0.7371, 0.1504, 0.6006], ["Ga", 0.9711, 0.1168, 0.6815], ["O", 0.7709, 0.5253, 0.9466], ["O", 0.2622, 0.5634, 0.7707], ["O", 0.0894, 0.9762, 0.6834], ["O", 0.3013, 0.2655, 0.6399], ["O", 0.5842, 0.1295, 0.9876], ["Si", 0.883, 0.554, 0.8059], ["Ga", 0.4944, 0.9447, 0.6394], ["Ga", 0.79, 0.9954, 0.6074], ["O", 0.6656, 0.6607, 0.5652], ["O", 0.1922, 0.0444, 0.7932], ["O", 0.237, 0.4797, 0.9455], ["O", 0.3017, 0.5735, 0.614], ["O", 0.5335, 0.1861, 0.5336], ["O", 0.4695, 0.9731, 0.4704], ["Ga", 0.9587, 0.7579, 0.5836], ["Ga", 0.867, 0.9115, 0.9412], ["O", 0.6336, 0.3188, 0.9437], ["Ga", 0.952, 0.0352, 0.8631], ["Ga", 0.9671, 0.855, 0.664], ["O", 0.4318, 0.7564, 0.764], ["Si", 0.8644, 0.9167, 0.5232], ["O", 0.8024, 0.4316, 0.7975], ["Ga", 0.7291, 0.8921, 0.829], ["O", 0.0647, 0.5474, 0.6724], ["Ga", 0.3128, 0.048, 0.5867], ["O", 0.4179, 0.6367, 0.8296], ["O", 0.2139, 0.7651, 0.8088], ["O", 0.6968, 0.4363, 0.7044], ["Ga", 0.2287, 0.1649, 0.8414], ["Ga", 0.7505, 0.6602, 0.5163], ["O", 0.0353, 0.6067, 0.5828], ["Ga", 0.1459, 0.6276, 0.6306], ["O", 0.6066, 0.7827, 0.8244], ["O", 0.1974, 0.312, 0.8108], ["O", 0.2115, 0.1692, 0.5657], ["O", 0.9179, 0.9433, 0.5711], ["O", 0.6432, 0.0224, 0.846], ["O", 0.3949, 0.8646, 0.9814], ["O", 0.6065, 0.3336, 0.6193], ["O", 0.0721, 0.3771, 0.6135], ["O", 0.1186, 0.6136, 0.4444], ["O", 0.5969, 0.5703, 0.8944], ["Ga", 0.1252, 0.1069, 0.9239], ["O", 0.9774, 0.8368, 0.9724], ["O", 0.8174, 0.3759, 0.8804], ["Ga", 0.485, 0.0263, 0.838], ["O", 0.577, 0.7099, 0.9662], ["O", 0.4093, 0.3016, 0.9686], ["O", 0.946, 0.4266, 0.7223], ["O", 0.2124, 0.5547, 0.8533], ["O", 0.6961, 0.7223, 0.7023], ["O", 0.9543, 0.7661, 0.7117], ["O", 0.4725, 0.0783, 0.6043], ["O", 0.2872, 0.9832, 0.5334], ["O", 0.2932, 0.3983, 0.5489], ["O", 0.9184, 0.3687, 0.9723], ["Ga", 0.8479, 0.0867, 0.7734], ["Ga", 0.3373, 0.6652, 0.7301], ["Ga", 0.2242, 0.123, 0.5083], ["O", 0.0584, 0.3459, 0.8868], ["Si", 0.2511, 0.2502, 0.6864], ["Ga", 0.6928, 0.666, 0.9304], ["O", 0.8074, 0.4448, 0.6036], ["O", 0.4, 0.6974, 0.5403], ["O", 0.8879, 0.8853, 0.85], ["O", 0.0214, 0.5121, 0.8046], ["Ga", 0.5335, 0.7619, 0.5692], ["O", 0.1219, 0.094, 0.4651], ["Ga", 0.4662, 0.3228, 0.8365], ["O", 0.5616, 0.5988, 0.4328], ["O", 0.8119, 0.7686, 0.9143], ["O", 0.791, 0.2811, 0.4786], ["Ga", 0.3751, 0.8557, 0.5086]]}, "definitions": "The barrier for holes is the channel's valence edge less the insulator's, and that for electrons is the insulator's conduction edge less the channel's. By our own rule, the glass's valence edge passes over one filled level for every 20 anions, which in oxides usually puts it 0.2 to 0.7 eV under the highest, and with nitrogen can put it further. Its conduction edge passes over up to as many empty levels that are spread over fewer than ten atoms.", "notes_on_the_results": {"why_null": "Most of this design's stacks have no gap, so charge can cross their interfaces and pin the line-up. The mean barriers are left null, as are those of each stack with no gap."}, "run_times": ["r²SCAN and HSE06 on the channel's crystal in our DFT code (8 atoms): 40 s on 16 vCPUs (AMD EPYC).", "melt, quench and vibrations of the glass with PET-MAD, 6 runs (125 atoms): 2,671 to 3,158 s each on 4 vCPUs (AMD EPYC).", "r²SCAN relaxation of the glass in our DFT code, 6 runs (125 atoms): 157 to 601 s each on 16 vCPUs (AMD EPYC, Intel Xeon).", "levels of the glass in our DFT code, once with HSE06 and twice with dielectric-dependent PBE0, 6 runs (125 atoms): 372 to 672 s each on 16 vCPUs (AMD EPYC).", "melt and quench of the insulator on the channel with PET-MAD, 10 runs (247 atoms): 687 to 1,580 s each on 16 vCPUs (AMD EPYC, Intel Xeon).", "r²SCAN relaxation of the stack in our DFT code, 10 runs (247 atoms): 205 to 634 s each on 16 vCPUs (AMD EPYC, Intel Xeon)."]}